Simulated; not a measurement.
{"formula": "Sr2GeN2", "space_group": "Cmce", "property": "phonon-limited electrical resistivity", "method": {"name": "An attempt at harmonic phonons and their coupling to the electrons by linear response in r²SCAN, without spin–orbit coupling, and then at the Boltzmann equation, whose result our own script scales to the converged plasma energy", "program": "dft", "known_error": "In our tests it gave 0.35 to 1.6 times the measured resistivities of 37 compounds, and typically 0.85 times. Those runs had passed the checks that this one failed."}, "notes": ["The DFT code relaxed the crystal again in r²SCAN, where its volume is the same. Linear response gave its harmonic phonons and their coupling to the electrons, on a mesh that stands for a supercell 11 Å wide. The electrons' smearing of 0.4 eV, with which the phonons were calculated, can hide a weak charge-density wave. For the sums over the Fermi surface, the phonons and their coupling were interpolated onto a much denser mesh.", "The remaining notes are on the crystal's structure and ground state.", "A real form can lie above another if it is made at high pressure or temperature. DFT can also misrank two forms, as r²SCAN puts rutile above anatase, and hcp Co above bcc."], "caution": "Some of these results are doubtful; see the notes after them.", "structure": {"cell": {"a": 5.425, "b": 11.365, "c": 12.2}, "sites": [["Sr", "8f", 0, 0.0481, 0.1422], ["Sr", "8f", 0, 0.144, 0.5588], ["Ge", "8f", 0, 0.2398, 0.3203], ["N", "8f", 0, 0.0794, 0.3586], ["N", "8f", 0, 0.1604, 0.9401]], "relaxed_in": "r²SCAN", "starting_structure": "a calculated one from the Materials Project"}, "values": {"resistivity_300K_microohm_cm": null}, "ground_state": {"method": "r²SCAN", "program": "dft", "energy_above_hull_meV_per_atom": 7, "magnetic_order": "none"}, "notes_on_the_results": {"notes": ["No value is given. It is a semimetal or a poor metal, with a plasma energy of 0.6 eV in r²SCAN, whose few carriers depend too much on the functional and the mesh.", "Its Fermi surface has features that are too fine for the mesh. The run's numbers follow all the same. They may be far off.", "By the Boltzmann equation, phonons give a perfect crystal 171 μΩ cm at 300 K, as the inverse of its mean conductivity. It is 79.9 along a, 1270 along b and 238 along c.", "Carriers, in r²SCAN: a plasma energy of 0.55 eV, 0.03 states per eV per atom at the Fermi level, and a root mean square speed of 0.28 × 10⁶ m/s. The plasma energy is a root mean square over directions. It is 0.786 along a, 0.219 along b and 0.502 along c. The density of states is averaged over much less than 0.1 eV, and a mean over that range differs from it.", "Scattering: λ = 0.05, and λ_tr = 0.05 with each collision counted by how much it turns the current. Half of λ_tr comes from phonons under 25.2 meV. The lifetime, by Drude's formula, is 93.4 fs.", "In μΩ cm, the resistivity is 1207 λ_tr over the square of the plasma energy in eV, times 0.87 for how fully 300 K excites the phonons, and times 1.03 for the rest: the current favours the states that scatter least, and the bands change within kT of the Fermi level. With only the temperature and the phonons' excitation changed, as in Ziman's formula, it rises by 0.416% per K at 300 K, and falls to 19.5 μΩ cm at 77 K, where that formula errs high. Half of the resistivity at 77 K comes from phonons under 14.0 meV.", "The mean free path, weighted by the current, is 22.2 nm. A square wire 8 nm wide along a, the best of three directions at right angles, would have 212 μΩ cm, if its walls scatter every electron diffusely. Wires in other directions may differ: in our two tests on cubic metals, they gave up to 7% more in NiAl, and about twice as much in ReO₃.", "By Drude's formula, the resistivity is scaled from the plasma energy on the Fermi surface's mesh to the converged one. The mean free path isn't scaled, and its change with the mesh isn't given. With an eighth of the points on the mesh for the Fermi surface, the resistivity comes out 43% higher, and changes by up to 45% along single directions, and the wire's differs by 23%. The density of states on the mesh for the Fermi surface is 3% below the converged one, so λ is probably about as much too low. The figure that is given for the states at the Fermi level is the converged one, and not the mesh's. The phonons' own mesh wasn't refined. The phonons were calculated directly at none of the wavevectors that would double the primitive cell, so an instability there could be missed. The usual correction of the interpolated phonons, from a finer mesh of k-points, couldn't be had, so they are interpolated plainly, which can put λ a fifth or more off.", "The remaining notes are on the crystal's structure and ground state.", "The crystal lies 7 meV per atom above another structure of this formula, a measured one (COD 1005028) in space group P4_2/mbc.", "The ground state's bands, in r²SCAN, touch or overlap only slightly, and that functional can close a real gap."]}, "run_times": {"this_property": ["r²SCAN single point (20 atoms, 24 k-points): 29 s on 4 vCPUs (Intel Xeon).", "r²SCAN single point (20 atoms, 240 k-points): 16 s on 16 vCPUs (Intel Xeon).", "r²SCAN relaxation, 2 runs (20 atoms): 15 s (81 k-points, 4 steps) and 15 s (147 k-points, 2 steps) on 16 vCPUs (Intel Xeon).", "r²SCAN DFPT electron–phonon coupling with its ground state, Boltzmann resistivity and Eliashberg equations (20 atoms, 135 k-points, 5-point q-mesh, 2,560-point fine k- and q-mesh): 90 min on 60 vCPUs (Intel Xeon).", "Together these used 90 vCPU-hours."]}}